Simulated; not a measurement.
{"title": "Diffusion of Co through IrSi, by Ir vacancies", "series": ["Co in silicides, on a metal's site", "Guests in IrSi, on the Ir site"], "method": "Plane-wave PAW DFT in our DFT code, in a neutral periodic cell of the ideal crystal, of fixed size, at 0 K, with no zero-point energy or spin–orbit coupling. The learned potential PET-OMat-S 1.0 proposed starting structures, and gives none of the values. r²SCAN relaxed them with quicker settings: a 2×2×2 k-mesh, a smearing of 0.2 eV, coarser grids, larger cores for a host's late metals, and plane waves that fade out around 390 eV. r²SCAN's energies are single points at those structures, on a 6×6×5 mesh (interpolated from a coarser one) with that cutoff at 570 eV and a search for lower electronic and magnetic states, and are extrapolated from a smearing of 0.1 eV to none. PBEsol, RPBE and optB86b-vdW gave single points on the coarse mesh, with spin only where r²SCAN has moments and with those structures stretched to each one's own lattice, and take r²SCAN's correction for the mesh.", "search": "The potential found 19 forms and tried 100 paths between them. r²SCAN then made 20 relaxations, screened the saddles that could matter by single points, and made 21 climbing-image elastic bands, from bent starts. No saddle's vibrations were calculated. The search allows one vacancy, within 5.1 Å of the guest, and at most one host atom on a wrong site, so it leaves out clusters of vacancies. This is diffusion through the perfect lattice, while in a real film grain boundaries are often much faster.", "definitions": "The migration barrier is the highest saddle of the lowest path found on which the guest can travel without end, over the defect's lowest form. The pair has to travel as a whole, so the vacancy must also get round the guest, or leave it and come back. A binding energy is positive where the two attract. The activation energies are the highest saddle over the lone guest on its site, with and without the cost of making the vacancy, and hold at low temperature while few guests are paired. But where a vacancy costs less than the binding energy, most guests on these sites are paired in equilibrium, so the one with equilibrium vacancies counts from the pair, and equals the migration barrier. Clusters aren't allowed for. A guest that prefers another sort of site has to pay that difference too. A removed host atom goes to a reservoir at either of two limits. Each is where the host meets that pure element (face-centred cubic Ir; diamond-cubic Si) or, if that comes first, where the other element's vacancies cost nothing. Each method has its own limits, which are named as in r²SCAN. These are outer bounds, which ignore antisites, the host's other compounds and any that the guest would form. A relaxation volume is by how much the defect would swell the crystal at a fixed shape (which the bulk modulus also assumes), and directions are on the conventional cell's three axes.", "known_errors": "Against measurements, the main method's activation energies with equilibrium vacancies, taken at a pure element's chemical potential or midway between the two and not at these records' narrower limits, were 51% off on average (2.25 eV, and at worst 101% too high, for Mo in MoSi₂) for 10 cases in TiC, ZrC, NbC, NiAl, MoSi₂, TiSi₂, CoSi₂ and TiN, and 9 were too high. That misses our mark for the values. The other functionals erred alike. The cell's size and the search's limits explain a part. The rest, which wasn't tested, is probably that real samples are off stoichiometry, and diffuse by clusters of defects or along boundaries. So diffusion in a real film may be many decades faster. The barrier wasn't checked apart from the other terms. In tests, a final mesh 1.6 times as dense moved 9 barriers by 0.01 eV on average (0.4% of their size, and 0.03 eV at most), and 21 vacancies' formation energies by 0.03 eV on average (1.4% of their size, and 0.13 eV at most). Cells of twice the size moved 14 barriers by 0.09 eV on average (3.0% of their size, and 0.39 eV at most), and 12 vacancies' formation energies by 0.07 eV on average (2.3% of their size, and 0.29 eV at most). VASP in our DFT code's place moved 7 barriers by 0.01 eV on average (0.3% of their size, and 0.02 eV at most), and 4 vacancies' formation energies by 0.01 eV on average (0.3% of their size, and 0.02 eV at most). The search can miss a lower path or form. Of 53 routes that a test searched again, twice as hard and with other potentials, 4 ended with a saddle or a resting form over 0.1 eV lower, and 2 with one that much higher, by up to 23% of the barrier. Binding energies are less sure in proportion. The denser mesh moved 7 of them by 0.03 eV on average (9% of their size, and 0.06 eV at most), and the larger cells moved 10 by 0.04 eV (10%, and 0.14 eV at most).", "host": {"name": "IrSi", "structure": "MnP type", "space_group": "Pnma (62)", "r²SCAN lattice constants, Å": [5.54, 3.259, 6.265], "r²SCAN bulk modulus, GPa": 242, "supercell": "96 sites, at least 11.61 Å from their images", "formation energy, eV per atom": {"r²SCAN": -0.73, "PBEsol": -0.73, "RPBE": -0.66, "optB86b-vdW": -0.65}, "r²SCAN mean Bader charges, e": {"Ir": -1.32, "Si": 1.32}, "r²SCAN chemical potentials, in eV from the pure elements'": {"Ir-rich": {"Ir": 0.0, "Si": -1.46}, "Si-rich": {"Ir": -1.46, "Si": 0.0}}}, "values": {"migration barrier, eV": {"r²SCAN": 2.91, "PBEsol": 2.88, "RPBE": 2.53, "optB86b-vdW": 2.57}, "vacancy's formation energy, eV": {"against pure Ir": {"r²SCAN": 1.83, "PBEsol": 1.8, "RPBE": 1.65, "optB86b-vdW": 1.65}, "Ir-rich": {"r²SCAN": 1.83, "PBEsol": 1.8, "RPBE": 1.65, "optB86b-vdW": 1.65}, "Si-rich": {"r²SCAN": 0.37, "PBEsol": 0.34, "RPBE": 0.32, "optB86b-vdW": 0.36}}, "activation energy with equilibrium vacancies, eV": {"Ir-rich": {"r²SCAN": 4.71, "PBEsol": 4.64, "RPBE": 4.15, "optB86b-vdW": 4.19}, "Si-rich": {"r²SCAN": 3.25, "PBEsol": 3.18, "RPBE": 2.82, "optB86b-vdW": 2.89}}, "binding energy of the lowest pair, eV": {"r²SCAN": 0.03, "PBEsol": 0.04, "RPBE": 0.02, "optB86b-vdW": 0.04}, "activation energy at a fixed concentration of vacancies, eV": {"r²SCAN": 2.88, "PBEsol": 2.84, "RPBE": 2.5, "optB86b-vdW": 2.54}, "r²SCAN binding energy of a pair 4.5 Å apart, partly with the quicker settings, eV": -0.02, "the path's highest hop that moves the guest": {"in which": "the guest moves 3.22 Å", "its top over the lowest pair, eV": {"r²SCAN": 2.62, "PBEsol": 2.79, "RPBE": 2.43, "optB86b-vdW": 2.57}}, "directions": "That barrier is for travel along [0 1 0] or any equivalent. A vacancy that goes further than 5.1 Å from the guest wasn't tried, and might open more directions at that barrier.", "migration barrier within the (1 0 0) plane or any equivalent (an upper bound), eV": {"r²SCAN": 3.1, "PBEsol": 3.09, "RPBE": 2.71, "optB86b-vdW": 2.73}, "migration barrier in all three dimensions (an upper bound), eV": {"r²SCAN": 3.19, "PBEsol": 3.29, "RPBE": 2.82, "optB86b-vdW": 2.96}, "agreement": "r²SCAN, PBEsol, RPBE and optB86b-vdW put the migration barrier from 2.53 to 2.91 eV, a spread of 13% of r²SCAN's value."}, "rates": {"about": "Each is log₁₀ of a rate in s⁻¹, as ν exp(−E/kT) with that functional's energy. ν is 2.8 THz, the frequency in a sine-shaped well of the limiting hop's r²SCAN height, length and mass. That leaves out the entropy and the number of equivalent hops, which can add two or more decades, and an error of 0.1 eV is 0.75 decades at 400 °C.", "one pair's passages over the highest saddle": {"100 °C": {"r²SCAN": -26.9, "PBEsol": -26.5, "RPBE": -21.7, "optB86b-vdW": -22.3}, "400 °C": {"r²SCAN": -9.4, "PBEsol": -9.1, "RPBE": -6.5, "optB86b-vdW": -6.8}, "800 °C": {"r²SCAN": -1.2, "PBEsol": -1.1, "RPBE": 0.6, "optB86b-vdW": 0.4}}}, "the lowest form, in r²SCAN": {"form": "The guest is on a site of Ir, 0.02 Å from its centre. Empty site: Ir (4.3 Å from the guest).", "guest's nearest atoms' distances, Å": {"Si": [2.37, 2.37, 2.38, 2.41, 2.54, 2.54], "Ir": [2.77, 2.8, 2.91, 3.0]}, "guest's Bader charge, e": -0.04, "guest's Bader volume, Å³": 11.7, "guest's moment, μB": 1.04, "relaxation volume, Å³": -7.5, "atoms around the guest (x y z from it, Å)": "Si -1.02 -1.57 1.45; Si -1.75 -0.01 -1.60; Si 0.95 0.05 2.18; Si -1.09 1.64 1.39; Si 1.74 -1.63 -0.87; Si 1.75 1.63 -0.86; Ir 2.71 0.00 0.55; Ir -2.74 0.01 0.60; Ir 0.00 1.49 -2.50; Ir -0.02 -1.60 -2.53; Ir -0.02 -3.21 0.02; Ir -0.08 3.25 0.00"}, "the highest saddle, in r²SCAN": {"on a hop in which": "an atom of Ir moves 2.92 Å", "that atom's nearest atoms' distances, Å": {"Si": [2.3, 2.31, 2.41, 2.6], "Co": [2.67]}, "guest's nearest atoms' distances, Å": {"Si": [2.24, 2.33, 2.37, 2.37, 2.4, 2.82], "Ir": [2.67, 2.76, 2.81, 2.91]}, "guest's Bader charge, e": -0.21, "guest's Bader volume, Å³": 11.5, "guest's moment, μB": 0.66, "relaxation volume, Å³": -2.9, "atoms around the guest (x y z from it, Å)": "Si -1.04 -1.34 1.47; Si -1.58 0.31 -1.69; Si -0.95 1.81 1.19; Si 0.95 0.24 2.15; Si 1.73 -1.37 -0.93; Ir -0.32 2.33 -1.28; Ir 2.71 0.17 0.53; Ir -2.75 0.22 0.54; Si 1.87 2.00 -0.66; Ir -0.03 -1.36 -2.58; Ir -0.02 -2.92 -0.04"}, "path": {"about": "Energies here are r²SCAN's with the quicker settings, over form A, which is the lowest with the final ones. These hops can be repeated without end, and each round advances the guest by 1.63 Å along [0 1 0] on average.", "forms": {"A": {"energy, eV": 0.0, "form": "The guest is on a site of Ir, 0.02 Å from its centre. Empty site: Ir (4.3 Å from the guest)."}, "B": {"energy, eV": 0.23, "form": "The guest is on a site of Ir, 0.02 Å from its centre. Empty site: Ir (3.0 Å from the guest)."}, "C": {"energy, eV": 0.34, "form": "The guest is on a site of Ir, 0.03 Å from its centre. Empty site: Ir (3.2 Å from the guest)."}}, "hops": [{"from": "B", "to": "C", "in which": "an atom of Ir moves 2.92 Å", "top, eV": 2.94}, {"from": "C", "to": "C", "in which": "the guest moves 3.22 Å", "top, eV": 2.63}, {"from": "C", "to": "B", "in which": "an atom of Ir moves 2.92 Å", "top, eV": 2.94}, {"from": "B", "to": "B", "in which": "the guest moves 3.02 Å", "top, eV": 2.0}]}, "run_times": ["r²SCAN relaxation of the perfect supercell, in our DFT code (96 atoms): 40 s on 16 vCPUs (AMD EPYC).", "r²SCAN single points at the full cutoff, on the fine mesh with a search for lower electronic states, and on the coarse mesh, in our DFT code, 13 runs (95 to 96 atoms): 26 to 43 s each on one H100.", "single points in PBEsol, RPBE, optB86b-vdW, in our DFT code, 4 runs (95 to 96 atoms): 10 to 175 s each on one H100.", "relaxations of a reference crystal or molecule in each functional, in our DFT code, 8 runs (1 to 8 atoms): 8 to 105 s each on 8 vCPUs (AMD EPYC).", "a search for forms and paths with the learned potential PET-OMat-S 1.0, which only proposes structures (95 atoms): 1,268 s on 8 vCPUs (AMD EPYC).", "a stretch of the search for the lowest path, which is many r²SCAN relaxations and elastic bands, in our DFT code (95 atoms): 1,216 s on one H100.", "a search for single sites' forms with the learned potential PET-OMat-S 1.0, which only proposes structures, 2 runs (95 to 96 atoms): 52 to 237 s each on 4 vCPUs (AMD EPYC, Intel Xeon).", "r²SCAN relaxations of one site, in our DFT code, 2 runs (95 to 96 atoms): 61 to 312 s each on 8 vCPUs (AMD EPYC, AMD EPYC 9755)."]}